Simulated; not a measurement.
{"formula": "Tb2Ni3B6", "space_group": "Cmmm", "property": "plasma frequency and Fermi velocity", "method": {"name": "r²SCAN", "program": "Our DFT code and BoltzTraP2 26.3.1", "known_error": "In our tests on 28 metals, its plasma frequencies missed the measured ones by 13% in the median and were mostly too high, most of all in the magnets Fe and FeSn, at 1.7 and 2.6 times the measured."}, "notes": ["BoltzTraP2 interpolated the bands from 730 irreducible k-points. The sums over the Fermi surface are at 300 K, without spin–orbit coupling. The plasma frequency is Drude's, unscreened. All electrons are taken to have one mean free path λ, which isn't calculated. Correlations that make electrons heavier are left out.", "These are the figures of the magnetic order that is given, and can change much with that order.", "The remaining notes are on the crystal's structure and ground state.", "Tb is calculated as trivalent, with its 4f electrons held in the core, so their moment and levels are left out. Its PAW file is pslibrary's, regenerated with an added f projector that was set by agreement with VASP."], "caution": "The crystal's structure or ground state is in some doubt; see the notes after the results.", "structure": {"cell": {"a": 7.723, "b": 8.643, "c": 3.469}, "sites": [["Tb", "4i", 0, 0.2253, 0], ["Ni", "2c", 0.5, 0, 0.5], ["Ni", "4g", 0.2734, 0, 0], ["B", "4h", 0.1134, 0, 0.5], ["B", "8q", 0.2347, 0.3512, 0.5]], "relaxed_in": "r²SCAN", "starting_structure": "a calculated one from the Materials Project"}, "values": {"plasma_frequency_eV": 3.28, "rms_fermi_velocity_1e5_m_per_s": 3.79, "resistivity_times_mean_free_path_1e-16_ohm_m2": 19.0, "lowest_plasma_frequency_eV": 2.72, "highest_plasma_frequency_eV": 3.56, "resistivity_times_mean_free_path_along_best_axis_1e-16_ohm_m2": 16.3, "resistivity_times_mean_free_path_along_worst_axis_1e-16_ohm_m2": 25.4, "spin_polarisation_of_current_percent": 9}, "ground_state": {"method": "r²SCAN", "program": "our DFT code", "energy_above_hull_meV_per_atom": 14, "magnetic_order_without_4f_moments": "ferromagnetic", "kind_of_order_is_decided_in_this_method": false}, "notes_on_the_results": {"notes": ["The plasma frequency is 3.56 eV along c, 3.49 along b and 2.72 along a, with a root mean square of 3.28.", "The resistivity times λ is 16.3 × 10⁻¹⁶ Ω m² along b, 17.4 along c and 25.4 along a, with a harmonic mean of 19.0.", "The mean plasma frequency is 2.43 eV for the majority spin and 2.21 eV for the minority spin, which add in squares. In these sums the two spins have 0.18 and 0.12 states per eV and atom, with root-mean-square velocities of 3.63 and 4.03 × 10⁵ m/s. With one relaxation time, the current's spin polarisation is 9%, in favour of the majority spin.", "The remaining notes are on the crystal's structure and ground state.", "The magnetic order is undecided, since the lowest states are too close to rank with confidence. DFT often gives a metal weak moments, outside its 4f shells, that the real one lacks, so this one's may not be real."]}, "run_times": {"this_property": ["Our DFT code, r²SCAN single point with band energies, 5 runs (11 atoms, 768 k-points, spin-polarised): from 18 s (bands at 118 k-points) to 32 s (bands at 730 k-points) on 16 vCPUs (AMD EPYC), summing to 2.0 min.", "BoltzTraP2, band interpolation and Boltzmann transport, 3 runs (11 atoms, 10 bands): from 4 s (118 irreducible k-points) to 7 s (730 irreducible k-points) on 4 vCPUs (Intel Xeon), summing to 16 s.", "Together these used 33 vCPU-minutes."]}}